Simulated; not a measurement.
{"formula": "La3P2Te", "space_group": "Immm", "property": "electric field gradients and quadrupole couplings", "method": {"name": "r²SCAN+rVV10", "program": "dft", "known_error": "In our tests on 74 crystals, 83 quadrupole couplings of various elements lay typically 10% from the measured ones, and within 25% four times in five, though small ones can be far off."}, "notes": ["The gradients are for atoms at rest. Vzz is the tensor's principal value of largest size. A coupling is the size of eQVzz/h, for the isotope's tabulated quadrupole moment Q (Stone, IAEA, INDC(NDS)-0833, 2021). A site's number counts its element's sites in the structure's order.", "Spin–orbit coupling is left out, which can move the gradients at and beside Te. In our tests it moved some heavy elements' by next to nothing, and Bi's in Bi₂Se₃ by over half."], "caution": "Some of these results are doubtful; see the notes after them.", "values": {"sites": {"La1": {"Vzz_1e21_V_per_m2": 4.19, "asymmetry": 0.29, "Vzz_axis": "along b (towards a neighbouring Te)", "isotope": "139La", "quadrupole_coupling_size_MHz": 20.9, "highest_NQR_line_MHz": 4.43}, "La2": {"Vzz_1e21_V_per_m2": 0.84, "asymmetry": 0.34, "Vzz_axis": "along c", "isotope": "139La", "quadrupole_coupling_size_MHz": 4.21, "highest_NQR_line_MHz": 0.891}, "P": {"Vzz_1e21_V_per_m2": 1.32, "asymmetry": 0.33}, "Te": {"Vzz_1e21_V_per_m2": -4.89, "asymmetry": 0.09}}}, "structure": {"cell": {"a": 4.329, "b": 6.216, "c": 13.183}, "sites": [["La", "2a", 0, 0, 0], ["La", "4i", 0, 0, 0.3164], ["P", "4j", 0.5, 0, 0.1634], ["Te", "2d", 0.5, 0, 0.5]], "relaxed_in": "r²SCAN+rVV10", "starting_structure": "a guess, made by putting other elements into a known structure and scaling its cell"}, "ground_state": {"method": "r²SCAN+rVV10", "program": "dft", "energy_above_hull_meV_per_atom": 40, "magnetic_order": "none"}, "notes_on_the_results": {"notes": ["At P and Te, a coarser mesh of k-points may change the gradient by up to a quarter, or by 0.04 × 10²¹ V/m² where it is small.", "The remaining notes are on the crystal's structure and ground state.", "The crystal lies 40 meV per atom above another structure of this formula, one from OQMD in space group P-3m1."]}, "run_times": {"this_property": ["r²SCAN+rVV10 single point with electric field gradients, 2 runs (6 atoms): 8 s (1,080 k-points) and 16 s (2,560 k-points) on 16 vCPUs (AMD EPYC)."]}}